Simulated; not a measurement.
{"formula": "La2Si3O9", "space_group": "P6_3/m", "property": "quasiparticle band gap", "method": {"name": "G₀W₀ from r²SCAN with the DFT code's correction for the incomplete basis and the self-energy's off-diagonal terms, without phonons or spin–orbit coupling, but for the values that name the coupling", "program": "The DFT code, with the basis correction and the off-diagonal terms from", "known_error": "In our tests on 3 compounds of La or Th, G₀W₀ from r²SCAN with the basis correction and the off-diagonal terms missed 3 measured band gaps by 0.4 eV on average (by 7% in the median) and by 0.6 at worst, and was always too wide. Spin–orbit coupling was included in those tests."}, "notes": ["For the gap with spin–orbit coupling, each band edge is moved as the coupling moves it in r²SCAN.", "Excitons absorb light below this gap: by some tens of meV in a covalent semiconductor, by up to several tenths of an eV in an oxide, and by 1 to 4 eV where molecular ions or separate groups, such as NO₂⁻ or VO₄³⁻, hold them."], "caution": "The crystal's structure or ground state is in some doubt; see the notes after the results.", "values": {"band_gap_eV": 7.14, "gap_type": "indirect", "valence_top_at": "K", "conduction_bottom_at": "Γ", "least_direct_gap_eV": 7.41, "least_direct_gap_at": "Γ", "numerical_error_eV": 0.26, "quasiparticle_weight_at_valence_top": 0.79, "quasiparticle_weight_at_conduction_bottom": 0.84, "gap_between_the_same_states_in_r²SCAN_eV": 4.9, "gap_between_the_same_states_with_bare_exchange_eV": 16.1, "band_gap_with_spin_orbit_eV": 7.15, "least_direct_gap_with_spin_orbit_eV": 7.4}, "structure": {"cell": {"a": 6.786, "c": 10.161}, "sites": [["La", "4f", "1/3", "2/3", 0.0272], ["Si", "6h", 0.2738, 0.0398, 0.25], ["O", "6h", 0.0338, 0.7938, 0.25], ["O", "12i", 0.0419, 0.6362, 0.6175]], "relaxed_in": "r²SCAN", "starting_structure": "a calculated one from the Materials Project"}, "ground_state": {"method": "r²SCAN", "program": "dft", "energy_above_hull_meV_per_atom": 43, "band_gap_eV": 4.9, "magnetic_order": "none"}, "notes_on_the_results": {"notes": ["On 18 k-points, with the screening and the empty bands cut off at 100 eV, G₀W₀'s gap is an unconverged 7.29 eV between the two states that form the edges with the basis correction, but before the bands mix. Extrapolating the mesh, from 8 and 18 points, changes that by 0.00 eV. The DFT code's own correction for the incomplete basis, taken from two further runs on that finer mesh, one without it and one with it and with the program's own choice of bands and screening cutoff, changes it by +0.28 eV. The self-energy's off-diagonal terms, which let the bands mix, are from one more run on that mesh, with more bands, and change the gap by −0.43 eV. The numerical error is about ±0.26 eV, mostly from the basis. The basis's share of that error isn't measured for this crystal, but is taken as 40% of the correction, and at least 0.25 eV. That of the mixing is taken as 1% of the gap.", "r²SCAN can mix the empty f levels of La with the d levels, which the off-diagonal terms can undo.", "The weights Z, the gaps between the same states and any remark on the bands' order are for the states before they mix.", "The compact f levels of La converge very slowly with the basis in GW, so where they form a band edge, the gap rests on the DFT code's correction for that basis, and may be off by a few tenths of an eV.", "Spin–orbit coupling changes r²SCAN's gap by under 0.02 eV.", "The quasiparticle equation is linearised, but for the off-diagonal terms' effect, which is the difference between its roots with and without them. The weights Z are from the runs without the basis correction.", "The DFT code gives the quasiparticle levels and their correction for the basis, and our own scripts extrapolate them in k-points and interpolate them onto a denser mesh of k-points.", "The remaining notes are on the crystal's structure and ground state.", "Learned potentials relaxed some other structures of this formula and put them higher, and DFT didn't calculate them, so one may still be lower."]}, "run_times": {"this_property": ["G₀W₀@r²SCAN quasiparticle energies with their ground state (28 atoms, 2×2×2 k-mesh, 1,008 bands, 100 eV screening cutoff): 1.8 min on 4 vCPUs (Intel Xeon).", "G₀W₀@r²SCAN quasiparticle energies with their ground state (28 atoms, 18 k-points, 1,008 bands, 100 eV screening cutoff): 63 s on 16 vCPUs (AMD EPYC).", "r²SCAN single point with band energies, 2 runs (28 atoms, 48 k-points): 8 s (bands at 1 k-point) and 16 s (bands at 3 k-points) on 4 vCPUs (AMD EPYC).", "G₀W₀@r²SCAN quasiparticle energies without the basis correction, with their ground state (28 atoms, 18 k-points, 1,008 bands, 100 eV screening cutoff): 2.0 min on 4 vCPUs (Intel Xeon).", "G₀W₀@r²SCAN quasiparticle energies with the basis correction, with their ground state (28 atoms, 18 k-points, 680 bands, 100 eV screening cutoff): 8.4 min on 4 vCPUs (Intel Xeon).", "G₀W₀@r²SCAN quasiparticle energies with the basis correction and off-diagonal terms, with their ground state (28 atoms, 18 k-points, 840 bands, 100 eV screening cutoff): 12 min on 4 vCPUs (Intel Xeon).", "r²SCAN+SOC single point with band energies (28 atoms, 48 k-points, with a search for the band edges over many further k-points): 25 s on 16 vCPUs (AMD EPYC).", "Together these used 2.0 vCPU-hours."]}}